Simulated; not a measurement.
{"formula": "K3AlF6", "space_group": "I4/m", "property": "relaxed structure and ground state", "method": {"name": "PBEsol", "program": "VASP 6.6.1", "in_general": "The crystal is relaxed with density functional theory in VASP, a plane-wave PAW code, using PBEsol, a GGA functional, with spin. DFT starts from a learned potential's guess (PET-MAD or PET-OMat) where that lies near the starting structure, and from the starting structure too where the guess goes far. A few collinear magnetic orders are tried wherever a moment survives, and the relaxation keeps the starting symmetry unless such an order lowers it. All this is at 0 K, for perfectly ordered crystals, without zero-point energy, spin–orbit coupling, a Hubbard U or long-range dispersion forces. VASP gives the energies, forces and stresses, and our own optimiser moves the atoms and the cell, with the stress corrected for the finite cutoff.", "caveats": ["This is β-K₃AlF₆, which is stable only when hot. The form at room temperature is a far larger superstructure, with other rotations of the AlF₆ octahedra."]}, "values": {"volume_Å3_per_atom": 15.16, "density_g_per_cm3": 2.83, "formation_energy_eV_per_atom": -3.183, "band_gap_eV": 6.59, "least_direct_gap_eV": 6.59, "magnetic_order": "none"}, "structure": {"cell": {"a": 13.292, "c": 8.578}, "sites": [["K", "2a", 0, 0, 0], ["K", "4d", 0, 0.5, 0.25], ["K", "8h", 0.2371, 0.4099, 0], ["K", "16i", 0.1026, 0.2192, 0.2291], ["Al", "2b", 0, 0, 0.5], ["Al", "8h", 0.0928, 0.6967, 0], ["F", "4e", 0, 0, 0.2901], ["F", "8h", 0.0342, 0.3576, 0], ["F", "8h", 0.0347, 0.8193, 0], ["F", "8h", 0.1472, 0.5733, 0], ["F", "8h", 0.2179, 0.7554, 0], ["F", "8h", 0.3762, 0.5628, 0], ["F", "16i", 0.0941, 0.6979, 0.2134]], "relaxed_in": "PBEsol", "starting_structure": "a calculated one from the Materials Project", "before_relaxation": {"space_group": "I4/m", "cell": {"a": 13.239, "c": 8.56}, "sites": [["K", "2a", 0, 0, 0], ["K", "4d", 0, 0.5, 0.25], ["K", "8h", 0.2368, 0.412, 0], ["K", "16i", 0.1064, 0.2148, 0.226], ["Al", "2b", 0, 0, 0.5], ["Al", "8h", 0.0927, 0.6957, 0], ["F", "4e", 0, 0, 0.2902], ["F", "8h", 0.0385, 0.3467, 0], ["F", "8h", 0.0479, 0.8236, 0], ["F", "8h", 0.1353, 0.5682, 0], ["F", "8h", 0.2222, 0.7432, 0], ["F", "8h", 0.3762, 0.5618, 0], ["F", "16i", 0.0942, 0.6976, 0.2126]]}}, "notes_on_the_results": {"notes": ["Relaxed K₃AlF₆: space group I4/m, 50 atoms in the primitive cell, 15.16 Å³ per atom, 2.83 g/cm³", "Neighbours: K1 has 6 F (4 at 2.45 and 2 at 2.49 Å) [KF₆ octahedron]. K2 has 12 F (4 at 2.90, 4 at 2.93 and 4 at 3.06 Å) [KF₁₂ cuboctahedron]. K3 has 7 F at 2.48 to 2.78 Å [distorted KF₇ pentagonal bipyramid]. K4 has 11 F at 2.70 to 3.31 Å. Al1 and Al2 have 6 F at 1.79 to 1.85 Å [AlF₆ octahedron]. F1 and F4 have 1 Al at 1.79 to 1.80 Å and 5 K (1 at 2.48 to 2.49 and 4 at 2.95 to 3.26 Å). F2 has 1 Al at 1.84 Å and 5 K (1 at 2.78, 2 at 2.84 and 2 at 2.90 Å). F3 and F5 have 1 Al at 1.80 to 1.84 Å and 5 K (3 at 2.45 to 2.73 and 2 at 3.20 to 3.31 Å). F6 has 1 Al at 1.85 Å and 4 K (3 at 2.70 and 1 at 2.75 Å). F7 has 1 Al at 1.83 Å and 5 K (1 at 2.51 and 4 at 2.83 to 3.13 Å). The shortest K–Al distance is 3.44 Å and K–K 3.51 Å.", "Formation energy: −3.183 eV per atom, from bcc K (space group Im-3m), fcc Al (space group Fm-3m) and F₂ molecules.", "Magnetism: no moments survive from a start with parallel spins.", "Band gap (PBEsol): 6.59 eV, direct, at Γ."]}, "run_times": {"this_calculation": ["The learned potential PET-MAD, first guess at the structure, which DFT may not use (50 atoms): 13 s on 4 vCPUs (Intel Xeon).", "VASP, PBEsol single point, 2 runs (50 atoms): 3.5 min (3×3×3 k-mesh, spin-polarised, light settings) and 5.9 min (32 k-points) on 32 vCPUs (AMD EPYC).", "The learned potential PET-OMat, finite-difference Hessian to precondition DFT's relaxation (50 atoms): 13 s on 4 vCPUs (Intel Xeon).", "VASP, PBEsol relaxation (50 atoms, 3×3×3 k-mesh, 8 steps): 21 min on 32 vCPUs (Intel Xeon).", "VASP, PBEsol single point with band energies (50 atoms, 3×3×3 k-mesh, bands at 38 k-points): 11 min on 32 vCPUs (AMD EPYC).", "Together these used 22 vCPU-hours."]}}